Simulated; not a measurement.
{"formula": "SrGa2Se4", "space_group": "Cccm", "property": "band gap", "method": {"name": "HSE06, without phonons or spin–orbit coupling, but for the values that name the coupling", "program": "dft", "known_error": "In our tests on 150 semiconductors to which it gave 1 to 4 eV, HSE06 missed the measured gap by 0.3 eV on average, and was up to about 1 eV too narrow in ionic ones."}, "notes": ["Coordinates of k are in the reciprocal axes of the conventional cell."], "caution": "The crystal's structure or ground state is in some doubt; see the notes after the results.", "values": {"band_gap_eV": 2.78, "gap_type": "indirect", "valence_top_at": "zone-boundary point k = (0, 0, 0.5)", "conduction_bottom_at": "zone-boundary point k = (0, 1, 0)", "least_direct_gap_eV": 2.88, "least_direct_gap_at": "zone-boundary point k = (0, 1, 0)", "band_gap_with_spin_orbit_eV": 2.74}, "structure": {"cell": {"a": 6.261, "b": 10.869, "c": 10.923}, "sites": [["Sr", "4a", 0, 0, 0.25], ["Ga", "8l", 0.0013, 0.2607, 0], ["Se", "8k", 0.25, 0.25, 0.1692], ["Se", "8l", 0.2349, 0.9189, 0]], "relaxed_in": "r²SCAN+rVV10", "starting_structure": "a calculated one from the Materials Project"}, "ground_state": {"method": "r²SCAN+rVV10", "program": "dft", "energy_above_hull_meV_per_atom": 5, "band_gap_eV": 2.18, "magnetic_order": "none"}, "notes_on_the_results": {"notes": ["The gap with spin–orbit coupling is HSE06's, less the 0.04 eV that the coupling takes from the gap in r²SCAN on this structure.", "The remaining notes are on the crystal's structure and ground state.", "The crystal lies 5 meV per atom above another structure of this formula, one from OQMD in space group Fddd."]}, "run_times": {"this_property": ["HSE06 single point with band energies (14 atoms, 32 k-points, bands at 2 k-points): 1.7 min on 16 vCPUs (AMD EPYC).", "r²SCAN single point, 2 runs (14 atoms): 10 s (32 k-points) and 17 s (108 k-points) on 4 vCPUs (AMD EPYC).", "r²SCAN single point with band energies (14 atoms, 32 k-points, bands at 57 k-points): 11 s on 16 vCPUs (AMD EPYC).", "r²SCAN single point with band energies (14 atoms, 32 k-points, bands at 15 k-points): 17 s on 4 vCPUs (AMD EPYC).", "r²SCAN+SOC single point with band energies (14 atoms, 32 k-points, with a search for the band edges over many further k-points): 5.9 min on 16 vCPUs (AMD EPYC).", "Together these used 2.1 vCPU-hours.", "Of these, the runs added for a study of the band edges with spin–orbit coupling (methods run: r²SCAN, r²SCAN+SOC) used 1.7 vCPU-hours.", "A calculation may also rest on runs that weren't added for it."]}}